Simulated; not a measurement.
{"formula": "C14H19NO", "space_group": "Pc", "property": "relaxed structure and formation energy", "method": {"name": "r²SCAN+rVV10", "program": "dft", "known_error": "On molecular and organic crystals with hydrogen in our tests, none with a Hubbard U, it put 14 formation energies 0.1 eV per atom below their measured enthalpies, and made volumes 5% too small, on average. Its competing phases and elements may have used any of our builds. Put on one zero, their energies agreed within 0.13 meV per atom in nine of ten, but about one magnetic run in fifty ended in another state."}, "notes": ["The hull is built from a list of measured and predicted phases of these elements, in the same method. Most of those were relaxed by a learned potential and then loosely by DFT, which in a few left the potential's cell as it was.", "The formation energy leaves out zero-point energy, which matters with so much hydrogen, and in our tests those of compounds rich in N–H bonds lay 0.06 to 0.19 eV per atom below their measured enthalpies.", "The cohesive energy is relative to free atoms, and not to free molecules.", "An organic compound can lie far above the hull and still keep, since its bonds change only over high barriers.", "The groups are judged by their atoms' distances, and leave out bonds to metals.", "A label such as C1 counts that element's sites, in the structure's order.", "The formation energy is relative to graphite, H₂ molecules, O₂ molecules and N₂ molecules.", "Our list of phases has no other structure of this formula, so none was compared.", "In a crystal of molecules, the gap in r²SCAN+rVV10 was typically 35 to 45% narrower than by G₀W₀ in our tests."], "structure": {"cell": {"a": 5.013, "b": 8.875, "c": 13.496, "beta": 106.95}, "sites": [["C", "2a", 0, 0.0201, 0], ["C", "2a", 0.0874, 0.0906, 0.0906], ["C", "2a", 0.1697, 0.091, 0.4603], ["C", "2a", 0.194, 0.4546, 0.786], ["C", "2a", 0.1956, 0.3472, 0.8611], ["C", "2a", 0.248, 0.2292, 0.5318], ["C", "2a", 0.3711, 0.0712, 0.1669], ["C", "2a", 0.4209, 0.4494, 0.2974], ["C", "2a", 0.4238, 0.6651, 0.716], ["C", "2a", 0.4189, 0.0896, 0.7089], ["C", "2a", 0.4246, 0.3354, 0.9485], ["C", "2a", 0.4808, 0.7983, 0.1323], ["C", "2a", 0.6491, 0.4611, 0.3857], ["C", "2a", 0.6507, 0.432, 0.961], ["H", "2a", 0.0187, 0.2725, 0.8519], ["H", "2a", 0.0156, 0.4629, 0.7173], ["H", "2a", 0.0599, 0.2702, 0.549], ["H", "2a", 0.1501, 0.1562, 0.3185], ["H", "2a", 0.2383, 0.1256, 0.7328], ["H", "2a", 0.2481, 0.3546, 0.1472], ["H", "2a", 0.3156, 0.3178, 0.488], ["H", "2a", 0.366, 0.0367, 0.4579], ["H", "2a", 0.425, 0.2506, 1.0062], ["H", "2a", 0.5317, 0.0926, 0.127], ["H", "2a", 0.5351, 0.3098, 0.6721], ["H", "2a", 0.5942, 0.157, 0.3047], ["H", "2a", 0.5989, 0.0882, 0.7784], ["H", "2a", 0.6146, 0.3481, 0.1918], ["H", "2a", 0.6677, 0.1633, 0.6129], ["H", "2a", 0.8266, 0.3873, 0.3939], ["H", "2a", 0.8314, 0.4224, 0.0285], ["H", "2a", 0.789, 0.0388, 0.9504], ["H", "2a", 0.9452, 0.1649, 0.1147], ["O", "2a", 0.0145, 0.1327, 0.358], ["N", "2a", 0.4056, 0.1797, 0.2522]], "relaxed_in": "r²SCAN+rVV10", "before_relaxation": {"source": "a measured one from the Crystallography Open Database", "space_group": "Pc", "cell": {"a": 5.137, "b": 9.025, "c": 13.658, "beta": 107.56}, "sites": [["C", "2a", 0, 0.0181, 0], ["C", "2a", 0.0847, 0.0884, 0.0893], ["C", "2a", 0.1685, 0.0894, 0.4611], ["C", "2a", 0.19, 0.4603, 0.7828], ["C", "2a", 0.1924, 0.354, 0.8558], ["C", "2a", 0.2496, 0.2246, 0.5316], ["C", "2a", 0.3662, 0.0726, 0.1652], ["C", "2a", 0.413, 0.446, 0.2946], ["C", "2a", 0.4129, 0.6674, 0.7136], ["C", "2a", 0.4174, 0.0854, 0.7075], ["C", "2a", 0.4169, 0.3401, 0.9414], ["C", "2a", 0.4783, 0.8042, 0.1319], ["C", "2a", 0.6363, 0.4604, 0.3811], ["C", "2a", 0.6381, 0.4333, 0.9544], ["H", "2a", 0.0301, 0.2899, 0.8452], ["H", "2a", 0.0316, 0.472, 0.724], ["H", "2a", 0.0775, 0.2565, 0.5493], ["H", "2a", 0.1224, 0.1617, 0.3265], ["H", "2a", 0.2486, 0.12, 0.7288], ["H", "2a", 0.2567, 0.35, 0.1515], ["H", "2a", 0.3066, 0.3043, 0.4911], ["H", "2a", 0.3421, 0.0362, 0.4589], ["H", "2a", 0.4197, 0.2636, 0.9933], ["H", "2a", 0.5086, 0.0967, 0.1274], ["H", "2a", 0.5227, 0.292, 0.6675], ["H", "2a", 0.5585, 0.1597, 0.3001], ["H", "2a", 0.5919, 0.0806, 0.7695], ["H", "2a", 0.5963, 0.3434, 0.1981], ["H", "2a", 0.644, 0.1544, 0.6146], ["H", "2a", 0.7902, 0.396, 0.3885], ["H", "2a", 0.792, 0.4248, 0.0146], ["H", "2a", 0.8149, 0.0333, 0.9566], ["H", "2a", 0.9573, 0.1533, 0.1107], ["O", "2a", 0.0128, 0.1319, 0.3595], ["N", "2a", 0.3983, 0.1796, 0.2498]]}}, "values": {"formation_energy_eV_per_atom": -0.117, "energy_above_hull_meV_per_atom": 147, "cohesive_energy_eV_per_atom": 4.69, "band_gap_eV": 4.22, "gap_is_direct": false, "least_direct_gap_eV": 4.36, "density_g_per_cm3": 1.26, "volume_Å3_per_atom": 8.2, "magnetic_order": "none", "covalent_groups_of_non_metals_per_formula_unit": {"C14H19NO": 1}, "dimensions_of_bonding": 0, "is_polar": true, "nearest_neighbours_Å": {"H–O": 1.0, "H–N": 1.02, "C–H": 1.08, "C–C": 1.33}, "neighbours": {"C1 and C2": "1 H at 1.09 Å and 2 C (1 at 1.33 and 1 at 1.50 Å) (C–C–C 125°)", "C3": "1 H at 1.10 Å, 1 O at 1.42 Å and 2 C at 1.50 and 1.54 Å", "C4, C5, C11, C13 and C14": "1 H at 1.08 to 1.09 Å and 2 C at 1.39 Å (C–C–C 120 to 121°)", "C6, C10 and C12": "2 H at 1.09 to 1.10 Å (106 to 107° apart) and 2 C at 1.53 to 1.54 Å (C–C–C 113 to 117°)", "C7": "1 H at 1.11 Å, 1 N at 1.47 Å and 2 C at 1.50 and 1.53 Å", "C8": "3 C (2 at 1.39 and 1 at 1.50 Å)", "C9": "2 H at 1.09 and 1.10 Å (107° apart), 1 N at 1.47 Å and 1 C at 1.50 Å (N–C–C 112°)", "H1, H2, H3, H5, H6, H7, H8, H9, H10, H11, H13, H14, H15, H16, H17, H18 and H19": "1 C at 1.08 to 1.11 Å", "H4": "1 O at 1.00 Å, facing 1 N at 1.78 Å (O–H···N 174°)", "H12": "1 N at 1.02 Å, facing 1 O at 2.03 Å (N–H···O 157°)", "O": "1 H at 1.00 Å and 1 C at 1.42 Å", "N": "1 H at 1.02 Å and 2 C at 1.47 Å (C–N–C 111°)"}, "lowest_mixture_of_other_formulas": [{"formula": "CH4", "space_group": "I-43m", "share_of_atoms": 0.5, "formation_energy_eV_per_atom": -0.258, "structure_is_from": "the Materials Project"}, {"formula": "C", "share_of_atoms": 0.3}, {"formula": "NH3·H2O", "space_group": "Pbca", "share_of_atoms": 0.2, "formation_energy_eV_per_atom": -0.675}], "energy_above_that_mixture_meV_per_atom": 147}, "measured": ["Measured at 150 K: a = 5.137 Å, b = 9.025 Å, c = 13.658 Å and β = 107.56° (Brambilla et al., The Journal of organic chemistry, 2017; COD 4032857). The relaxed volume is 4.9% smaller. In the measured cell, the relaxed fractional coordinates put every atom but H within 0.08 Å of its measured place, and every H within 0.22 Å. A measured place of H is often rough, above all where it was found with X-rays, which hardly see H and put it too near the atom that it is bonded to."], "notes_on_the_results": {"notes": ["DFT reaches this structure both by itself and after a learned potential has taken the relaxation's first steps. No distortion of lower symmetry was looked for, except any that an order of spins or orbitals brings, so the crystal may be unstable against one.", "The strongest bonds, judged by their lengths, form separate C₁₄H₁₉ON groups, and the shortest contact between those is H–N at 1.78 Å. Between atoms other than H it is O–N at 2.77 Å.", "No moments survive from a start with parallel spins.", "The band gap is indirect, from a point near k = (0.5, 0.31, 0) to Γ. The least direct gap lies at a point near k = (0.5, 0.18, 0). Here k is in the reciprocal axes of the conventional cell."]}, "run_times": {"relaxation_and_ground_state": ["The learned potential PET-MAD, first guess at the structure, which DFT may not use (70 atoms): 51 s on 4 vCPUs (AMD EPYC).", "r²SCAN+rVV10 single point, 2 runs (70 atoms, 16 k-points, spin-polarised): 14 to 15 s each on 16 vCPUs (AMD EPYC).", "r²SCAN+rVV10 relaxation, 3 runs (70 atoms): from 29 s (72 k-points, 2 steps) to 32 s (12 k-points, 14 steps) on 16 vCPUs (AMD EPYC), summing to 91 s.", "r²SCAN+rVV10 single point with band energies, 2 runs (70 atoms, 20 k-points): 19 s (bands at 16 k-points) and 25 s (bands at 54 k-points) on 16 vCPUs (AMD EPYC).", "Together these used 47 vCPU-minutes."]}}